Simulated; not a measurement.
{"title": "On fluorinated wurtzite ZnO(10-10), with 11.9 F per nm², Zn(C₂H₅)₂ hands one C₂H₅ to one Zn atom, and leaves with one of the surface's halogen atoms", "sort": "barrier of a ligand exchange", "process": "A model of a step in thermal atomic layer etching. Materials and reagents are varied systematically, so this pair needn't be a known or workable etch.", "equation": "F* + Zn(C₂H₅)₂ → C₂H₅* + ZnF(C₂H₅)", "notation": "A star marks what is bound to the surface. Each gas is the one written molecule, though some would condense or form dimers, as those of Al and Ga do strongly.", "surface": "fluorinated wurtzite ZnO(10-10), with 11.9 F per nm². The reacting atom is one of the top Zn atoms, chosen for its bonds to F. It starts with 4 F and 1 O as neighbours, of which no F is terminal. Only paths that hand the ligand to that atom were searched.", "series": [{"series": "On fluorides and fluorinated surfaces, Zn(C₂H₅)₂ hands one C₂H₅ to a metal atom, and leaves with one of the surface's halogen atoms", "what_changes": "the surface", "here": "fluorinated wurtzite ZnO(10-10), with 11.9 F per nm²"}, {"series": "On fluorinated wurtzite ZnO(10-10), with 11.9 F per nm², ZnL₂ hands one L to one Zn atom, and leaves with one of the surface's halogen atoms", "what_changes": "the ligand L", "here": "C₂H₅"}], "method": {"slab": "The slab was cut from the bulk crystal, with 4 bilayers, of which the lowest 2 are held. Some of the top layer's O were each exchanged for two F, at places that were sought with the learned potential PET-MAD and ranked in r²SCAN+rVV10. That layer is an oxyfluoride, with about a quarter of the F below the surface. Its back has the same ending, which is held too. For this record DFT relaxed all but the 72 held atoms of the slab's 144 (Zn₆₄O₄₈F₃₂), in a periodic cell of 12.23 by 12.23 Å at 116° (1.34 nm²) that is 30 Å high.", "dft": "Plane-wave PAW DFT, with a cutoff of 570 eV (around which the plane waves fade out), the Γ point alone, Gaussian smearing of 0.02 eV and a dipole correction. Each gas is one molecule in a box, at the same cutoff. Structures were converged on r²SCAN+rVV10's own forces, to 0.03 eV/Å unless a doubt says otherwise, by our optimiser, in which a learned potential only chooses the next point. Each energy is then a single point with a search for lower electronic states, magnetic ones included. The values in HSE06-D3(BJ), rev-vdW-DF2 and RPBE are such single points on r²SCAN+rVV10's structures, and not those methods' own minima or saddles. RPBE has no dispersion term, so can put a state that dispersion binds, as it does a large adsorbed molecule, far too high.", "search": "Paths were searched with the potential PET-MAD (PET-MAD-S 1.6, learned from r²SCAN without spin), with D3(BJ) added. From 32 choices of reacting atoms it relaxed 250 poses with the bonds half made, tried to climb from 52 of them to saddles, and drove the bonds from 20 other starts, and found 43 paths, repeats included. The choices were of these sorts: Zn goes to a bridging F of the same Zn atom; Zn goes to a bridging F that isn't bonded to that Zn atom. 5 of the lowest paths were then tried in DFT. The record gives one that runs downhill from the gas if there is one, and otherwise the lowest, preferring those without side reactions. Each saddle has a negative curvature in DFT, and was followed down on both sides. A lower path, or another reaction altogether, may exist. Any barrier between the gas and the path's start wasn't searched for in DFT. Where a path's products lie above its saddle, it was ranked mostly by their energy in the potential. The potential also searched for deeper bound states, from about 30 starts in which the ligand had already passed. DFT relaxed the adsorbed complex from a given start, which came from a separate calculation of this gas's adsorption anywhere on this face.", "zero_point_terms": "They are harmonic, from the vibrations of 18 atoms at and around the reacting bonds, with all the others held. None is given for a value whose free molecule isn't wholly among those atoms.", "warnings": "The optimiser's points go through the program's interface for dynamics, which can warn of a trajectory's energy whenever the search jumps to an unrelated structure. A real change of electronic state at a given structure shows against its single point, and is then listed as a doubt."}, "known_errors": ["This sort missed our check against the temperatures at which chlorosilanes begin to exchange Cl for F on fluoride powders, which tests only an order. Over 14 cases, the path's highest point over the free reagent in r²SCAN+rVV10 put 16 of 22 like pairs (73%) in the measured order, where the mark was 75% and chance gives 50%. No other reagent or sort of surface was tested. Si(CH₃)₄, which doesn't react, lay above SiCl₄ on 5 of the 5 fluorides that have both values, where the mark was 5 of 6. No single step's measured barrier was found.", "A search with twice the effort and another seed led DFT to a highest saddle or a product over 0.1 eV lower in 8 of 28 repeated cases (by up to 1.19 eV), and to another sort of outcome in 3. On bare oxides alone, it found a lower one in 4 of 7. A finer k-mesh changed 14 cases' energies by 0.003 eV on average (0.4% of their mean size), and by at most 0.01.", "Molecules and crystals passed our check of the changes between like cases, against measured or tabulated enthalpies, which include the vibrations that these energies lack. r²SCAN+rVV10's mean errors, with their shares of the enthalpies' mean size, were 0.17 eV (5%) for 19 sublimations of halides, 0.10 eV (9%) for 13 gaseous dimers and adducts, 0.31 eV (33%) for 9 gas reactions that each exchange two to four F for Cl (half of it from InF₃ alone) and 0.33 eV (35%) for 4 reactions that form gaseous acetylacetonates. In the first two groups its values mostly lie above the enthalpies. On r²SCAN+rVV10's structures the four shares were 4, 8, 50 and 52% in HSE06-D3(BJ); 11, 10, 39 and 46% in rev-vdW-DF2; 43, 42, 41 and 53% in RPBE; 4, 5, 35 and 24% in ωB97M-V.", "Energies are electronic ones, extrapolated to no smearing, with no zero-point, thermal or entropy terms and no spin–orbit coupling. They hold for this slab and coverage, and the slab's size wasn't varied for this case."], "doubts": ["Some of these results are doubtful; see the notes after them."], "reacting_bonds": {"site_and_mechanism": "Zn goes to a bridging F of the same Zn atom", "bonds_to_form": ["C146–Zn131", "Zn145–F144"], "bonds_to_break": ["Zn145–C146"], "bonds_free_to_break_or_stay": ["F144–Zn131"]}, "outcome": "Two saddles were found on the path. This path's largest rise is from the adsorbed complex to the products apart. Off this path, a larger rise is the leaving molecule's desorption (with any later settling of the surface), after the exchange, from the most strongly bound state that a separate search found.", "values": [{"quantity": "barrier", "definition": "The energy of saddle 1 less that of the adsorbed complex. It's the path's largest rise from a minimum to a later saddle. The path itself starts 0.34 eV above the latter, and no barrier between those two was calculated. Each method takes its own largest such value, among the sound states that it calculated, so in HSE06-D3(BJ) and RPBE it's from the adsorbed complex to saddle 2.", "eV": {"r²SCAN+rVV10": 0.55, "HSE06-D3(BJ)": 0.54, "rev-vdW-DF2": 0.53, "RPBE": 0.81}, "agreement": "The slab's 3 methods with dispersion span 0.02 eV, or 4% of r²SCAN+rVV10's value.", "zero_point_term_to_add_eV": {"r²SCAN+rVV10": 0.0}}, {"quantity": "saddle's energy from the gas", "definition": "The energy of saddle 1 less that of the reactants apart. It's negative where the saddle lies below the gas's level. Each method takes its own largest such value, among the sound states that it calculated, so in HSE06-D3(BJ) and RPBE it's from the reactants apart to saddle 2.", "eV": {"r²SCAN+rVV10": -0.55, "HSE06-D3(BJ)": -0.41, "rev-vdW-DF2": -0.29, "RPBE": 0.85}, "agreement": "The slab's 3 methods with dispersion agree on the sign, and span 0.26 eV, or 47% of r²SCAN+rVV10's value. RPBE, without dispersion, has the opposite sign to r²SCAN+rVV10."}, {"quantity": "reverse barrier", "definition": "The energy of saddle 1 less that of intermediate 2. It's the largest such rise on the way back from the path's end. Each method takes its own largest such value, among the sound states that it calculated, so in RPBE it's from the path's end to saddle 2.", "eV": {"r²SCAN+rVV10": 0.17, "HSE06-D3(BJ)": 0.11, "rev-vdW-DF2": 0.14, "RPBE": 0.07}, "agreement": "The slab's 3 methods with dispersion span 0.06 eV, or 35% of r²SCAN+rVV10's value.", "zero_point_term_to_add_eV": {"r²SCAN+rVV10": -0.01}}, {"quantity": "largest rise", "definition": "Each method's own largest rise from one state to a later one, between the reactants and the products, among the path's states that it calculated. In r²SCAN+rVV10 it's from the adsorbed complex to the products apart.", "eV": {"r²SCAN+rVV10": 1.41, "HSE06-D3(BJ)": 1.24, "rev-vdW-DF2": 1.01, "RPBE": 0.85}, "agreement": "The slab's 3 methods with dispersion span 0.40 eV, or 28% of r²SCAN+rVV10's value."}, {"quantity": "adsorption energy", "definition": "The energy of the adsorbed complex less that of the reactants apart. It's negative where the gas binds. That state is a chemically bound adduct, with Zn145–F144 formed.", "eV": {"r²SCAN+rVV10": -1.1, "HSE06-D3(BJ)": -0.95, "rev-vdW-DF2": -0.82, "RPBE": 0.05}, "agreement": "The slab's 3 methods with dispersion agree on the sign, and span 0.28 eV, or 25% of r²SCAN+rVV10's value. RPBE, without dispersion, has the opposite sign to r²SCAN+rVV10."}, {"quantity": "reaction energy", "definition": "The energy of the products apart less that of the reactants apart. It's negative where the step releases energy. The surface after was relaxed from this path's end, and may not be in its lowest form.", "eV": {"r²SCAN+rVV10": 0.31, "HSE06-D3(BJ)": 0.29, "rev-vdW-DF2": 0.19, "RPBE": 0.41}, "agreement": "The slab's 3 methods with dispersion agree on the sign, and span 0.12 eV, or 39% of r²SCAN+rVV10's value. RPBE, without dispersion, has the same sign as r²SCAN+rVV10."}, {"quantity": "reaction energy before anything leaves", "definition": "The energy of the path's end less that of the reactants apart.", "eV": {"r²SCAN+rVV10": -0.64, "HSE06-D3(BJ)": -0.42, "rev-vdW-DF2": -0.4, "RPBE": 0.78}, "agreement": "The slab's 3 methods with dispersion agree on the sign, and span 0.24 eV, or 38% of r²SCAN+rVV10's value. RPBE, without dispersion, has the opposite sign to r²SCAN+rVV10."}, {"quantity": "desorption energy of what leaves", "definition": "The energy of the products apart less that of the path's end. It includes the surface's relaxation afterwards, and no barrier to it was searched for.", "eV": {"r²SCAN+rVV10": 0.95, "HSE06-D3(BJ)": 0.71, "rev-vdW-DF2": 0.59, "RPBE": -0.37}, "agreement": "The slab's 3 methods with dispersion agree on the sign, and span 0.36 eV, or 38% of r²SCAN+rVV10's value. RPBE, without dispersion, has the opposite sign to r²SCAN+rVV10."}, {"quantity": "reaction energy once the surface has settled", "definition": "The same equation's energy, with the surface after in the lowest form that a separate search found for the ligand on that atom. It was relaxed by DFT, at a cutoff of 570 eV throughout, and no path to it was calculated. This record's doubts don't cover that form. In that form the metal atom has moved by 4.5 Å, and the value includes that. In that form, 1 of the surface's own O has changed site. That state's energy includes this, on which the methods can differ much.", "eV": {"r²SCAN+rVV10": 0.01, "rev-vdW-DF2": -0.11, "RPBE": -0.08, "HSE06-D3(BJ)": 0.09}, "agreement": "The slab's 3 methods with dispersion disagree on the sign, and span 0.20 eV."}, {"quantity": "energy of the deepest bound state that a separate search found", "definition": "From the reactants apart. The potential proposed it, and DFT relaxed it. The way into it wasn't calculated. In it the exchange is done, and the molecule that is to leave is still adsorbed. It has the bonds Zn116–F141 2.16, O127–Zn145 2.03, Zn130–F141 2.04, Zn131–C146 1.94, F139–Zn145 2.15, F141–Zn145 2.06 and Zn145–C153 1.94 Å.", "eV": {"r²SCAN+rVV10": -1.55, "HSE06-D3(BJ)": -1.22, "rev-vdW-DF2": -1.06, "RPBE": 0.4}, "agreement": "The slab's 3 methods with dispersion agree on the sign, and span 0.49 eV, or 32% of r²SCAN+rVV10's value. RPBE, without dispersion, has the opposite sign to r²SCAN+rVV10."}, {"quantity": "rise from that state", "definition": "The energy of the leaving gas and the surface after the step, less that state's. It is the leaving molecule's desorption (with any later settling of the surface), after the exchange, from the most strongly bound state that a separate search found. It matters only if the molecule reaches that state. The other values count from the path's own states.", "eV": {"r²SCAN+rVV10": 1.86, "HSE06-D3(BJ)": 1.51, "rev-vdW-DF2": 1.25, "RPBE": 0.02}, "agreement": "The slab's 3 methods with dispersion span 0.61 eV, or 33% of r²SCAN+rVV10's value."}], "rate_constants": {"about": "log₁₀ of rates in s⁻¹ over one saddle at one site, by harmonic transition-state theory. Each takes its method's energies, and r²SCAN+rVV10's quantum vibrations of the atoms that the zero-point terms cover, with those under 50 cm⁻¹ raised to that. The spread is that of the methods with dispersion. It isn't the whole error, since tunnelling, other paths, anharmonic motion and the other atoms' entropy are left out. None is given where a barrier is too low for the theory, or from a molecule that the method binds by under 3kT. They haven't been checked against measurements, and aren't rates of growth or etching.", "tables": [{"of": "From the adsorbed complex over saddle 1. The molecule can desorb instead, so this doesn't rank gases by how readily they react. The products lie above this saddle, so the whole step can be far slower.", "rates": [{"celsius": 150, "log10_per_second": {"r²SCAN+rVV10": 5.7, "HSE06-D3(BJ)": 5.9, "rev-vdW-DF2": 5.9, "RPBE": null}, "spread_in_decades": 0.2}, {"celsius": 250, "log10_per_second": {"r²SCAN+rVV10": 7.0, "HSE06-D3(BJ)": 7.1, "rev-vdW-DF2": 7.1, "RPBE": null}, "spread_in_decades": 0.1}, {"celsius": 350, "log10_per_second": {"r²SCAN+rVV10": 7.8, "HSE06-D3(BJ)": 8.0, "rev-vdW-DF2": 8.0, "RPBE": null}, "spread_in_decades": 0.2}]}, {"of": "Backwards from intermediate 2 over saddle 1. The molecule can desorb instead, so this doesn't rank gases by how readily they react.", "rates": [{"celsius": 150, "log10_per_second": {"r²SCAN+rVV10": 10.3, "HSE06-D3(BJ)": 11.0, "rev-vdW-DF2": 10.6, "RPBE": null}, "spread_in_decades": 0.7}, {"celsius": 250, "log10_per_second": {"r²SCAN+rVV10": 10.7, "HSE06-D3(BJ)": 11.3, "rev-vdW-DF2": 10.9, "RPBE": null}, "spread_in_decades": 0.6}, {"celsius": 350, "log10_per_second": {"r²SCAN+rVV10": 11.0, "HSE06-D3(BJ)": 11.4, "rev-vdW-DF2": 11.2, "RPBE": null}, "spread_in_decades": 0.4}]}]}, "notes": ["Where two minima follow each other on the path, the saddle between them wasn't located. They can differ in conformation or in bonding."], "states": {"about": "All of these are r²SCAN+rVV10's, unless a key names another method. An atom's number is its place in the cell, and a bonded neighbour is any atom within about 1.3 times the sum of the covalent radii, which at a saddle can be a mere contact. Energies count from the surface before the step, with any arriving gas far away. An imaginary wavenumber is from DFT's curvature along a direction that the optimiser's model gave, so its size is a lower limit. Stiff vibrations are the harmonic ones above 1300 cm⁻¹, of the atoms around the reacting bonds alone. A slab's gap and edges are those of the whole thin slab at its k-points, surface states and underside included, so they aren't the material's own. Where a molecule has no bound empty level, its LUMO is a state of its box. The dipole is the whole cell's, and is positive where its positive end is on top.", "in_order": [{"state": "the surface before the step", "is": "a minimum", "lengths_Å": {"F144–Zn131": 1.94}, "bonded_neighbours_Å": {"Zn131": "F139 1.92, F144 1.94, F122 2.08, F107 2.23, O117 2.01", "F144": "Zn131 1.94, Zn133 1.94"}, "bader_charges_e": {"Zn131": 1.46, "F144": -0.74}, "gap_eV": {"r²SCAN+rVV10": 1.79, "HSE06-D3(BJ)": 3.08}, "band_edges_from_the_vacuum_eV": {"r²SCAN+rVV10": {"highest_filled": -7.93, "lowest_empty": -6.14}, "HSE06-D3(BJ)": {"highest_filled": -8.88, "lowest_empty": -5.8}}, "dipole_e_Å": -0.04}, {"state": "the arriving gas", "is": "a molecule of ZnC₄H₁₀", "lengths_Å": {"Zn145–C146": 1.93}, "bonded_neighbours_Å": {"Zn145": "C146 1.93, C153 1.93", "C146": "H148 1.10, H149 1.10, C147 1.53, Zn145 1.93"}, "bader_charges_e": {"Zn145": 0.78, "C146": -0.31}, "homo_lumo_gap_eV": {"r²SCAN+rVV10": 5.2, "HSE06-D3(BJ)": 5.56}}, {"state": "the adsorbed complex", "is": "a minimum off the path, the lowest that was found with the gas whole, which may lie at another site", "energy_eV": -1.1, "lengths_Å": {"Zn145–C146": 1.94, "C153–Zn134": 2.07, "Zn145–Zn134": 2.58}, "bonded_neighbours_Å": {"Zn134": "O126 1.95, F140 1.95, F143 2.01, C153 2.07", "Zn145": "C146 1.94, C153 2.13, F144 2.19", "C146": "H149 1.09, H148 1.10, C147 1.53, Zn145 1.94", "C153": "H156 1.10, H155 1.11, C154 1.53, Zn134 2.07, Zn145 2.13"}, "bader_charges_e": {"Zn134": 1.27, "Zn145": 0.95, "C146": -0.29, "C153": -0.45, "sum over the atoms from the gas": 0.3}, "gap_eV": {"r²SCAN+rVV10": 1.12, "HSE06-D3(BJ)": 1.99}, "dipole_e_Å": 0.71, "other_bonds_since_the_reactants": "O126–Zn133 and Zn134–C153 formed, and F105–Zn129 and O118–Zn134 parted"}, {"state": "the path's start", "is": "a minimum", "energy_eV": -0.76, "lengths_Å": {"C146–Zn131": 3.83, "Zn145–F144": 2.74, "Zn145–C146": 1.95, "F144–Zn131": 1.96}, "bonded_neighbours_Å": {"Zn131": "F139 1.95, F144 1.96, F122 2.06, F107 2.16, O117 2.00", "F144": "Zn131 1.96, Zn133 1.97", "Zn145": "C153 1.94, C146 1.95", "C146": "H149 1.10, H148 1.10, C147 1.53, Zn145 1.95"}, "bader_charges_e": {"Zn131": 1.45, "F144": -0.76, "Zn145": 0.83, "C146": -0.3, "sum over the atoms from the gas": 0.17}, "gap_eV": {"r²SCAN+rVV10": 0.04, "HSE06-D3(BJ)": 0.24}, "dipole_e_Å": 0.31}, {"state": "saddle 1", "is": "a saddle", "energy_eV": -0.55, "lengths_Å": {"C146–Zn131": 2.66, "Zn145–F144": 2.69, "Zn145–C146": 1.97, "F144–Zn131": 1.97}, "angles_deg": {"Zn145–C146–Zn131": 70, "F144–Zn131–C146": 84, "C146–Zn145–F144": 83, "Zn131–F144–Zn145": 69}, "imaginary_wavenumber_per_cm": 26, "bonded_neighbours_Å": {"Zn131": "F139 1.96, F144 1.97, F122 2.07, O117 2.02, Zn145 2.72", "F144": "Zn133 1.96, Zn131 1.97", "Zn145": "C153 1.92, C146 1.97, Zn131 2.72", "C146": "H148 1.10, H149 1.10, C147 1.53, Zn145 1.97"}, "bader_charges_e": {"Zn131": 1.39, "F144": -0.76, "Zn145": 0.84, "C146": -0.37}, "gap_eV": {"r²SCAN+rVV10": 0.49, "HSE06-D3(BJ)": 1.31}, "dipole_e_Å": 0.33, "other_bonds_since_the_reactants": "F106–Zn133 and F107–Zn136 formed, and F106–Zn130 and F107–Zn131 parted"}, {"state": "intermediate 1", "is": "a minimum", "energy_eV": -0.57, "lengths_Å": {"C146–Zn131": 2.24, "Zn145–F144": 2.66, "Zn145–C146": 2.04, "F144–Zn131": 2.07}, "other_bonds_since_the_reactants": "F106–Zn133 and F107–Zn136 formed, and F106–Zn130 and F107–Zn131 parted"}, {"state": "intermediate 2", "is": "a minimum", "energy_eV": -0.72, "lengths_Å": {"C146–Zn131": 2.02, "Zn145–F144": 1.91, "Zn145–C146": 2.4, "F144–Zn131": 2.87}, "bonded_neighbours_Å": {"Zn131": "O117 1.97, C146 2.02, F139 2.04, F122 2.11", "F144": "Zn145 1.91, Zn133 1.93", "Zn145": "F144 1.91, C153 1.93, C146 2.40", "C146": "H148 1.10, H149 1.10, C147 1.53, Zn131 2.02, Zn145 2.40"}, "bader_charges_e": {"Zn131": 1.15, "F144": -0.76, "Zn145": 0.95, "C146": -0.35}, "gap_eV": {"r²SCAN+rVV10": 1.12, "HSE06-D3(BJ)": 1.95}, "dipole_e_Å": 0.5, "other_bonds_since_the_reactants": "F106–Zn133 and F107–Zn136 formed, and F106–Zn130 and F107–Zn131 parted"}, {"state": "saddle 2", "is": "a saddle", "energy_eV": -0.63, "lengths_Å": {"C146–Zn131": 2.02, "Zn145–F144": 1.88, "Zn145–C146": 2.61, "F144–Zn131": 2.97}, "angles_deg": {"Zn145–C146–Zn131": 67, "F144–Zn131–C146": 72, "C146–Zn145–F144": 83, "Zn131–F144–Zn145": 60}, "imaginary_wavenumber_per_cm": 19, "bonded_neighbours_Å": {"Zn131": "F139 1.97, F122 2.12, O117 2.00, C146 2.02, Zn145 2.60", "F144": "Zn145 1.88, Zn133 1.93", "Zn145": "F144 1.88, C153 1.93, Zn131 2.60", "C146": "H148 1.10, H149 1.10, C147 1.53, Zn131 2.02"}, "bader_charges_e": {"Zn131": 1.12, "F144": -0.75, "Zn145": 0.95, "C146": -0.33}, "gap_eV": {"r²SCAN+rVV10": 1.2, "HSE06-D3(BJ)": 2.02}, "dipole_e_Å": 0.56, "other_bonds_since_the_reactants": "F106–Zn133 and F107–Zn136 formed, and F106–Zn130 and F107–Zn131 parted"}, {"state": "the path's end", "is": "a minimum", "energy_eV": -0.64, "lengths_Å": {"C146–Zn131": 1.99, "Zn145–F144": 1.84, "Zn145–C146": 3.04, "F144–Zn131": 2.94}, "bonded_neighbours_Å": {"Zn131": "F139 1.98, F122 2.16, C146 1.99, O117 2.03, Zn145 2.83", "F144": "Zn145 1.84, Zn133 1.96", "Zn145": "F144 1.84, C153 1.92, Zn131 2.83", "C146": "H148 1.09, H149 1.10, C147 1.52, Zn131 1.99"}, "bader_charges_e": {"Zn131": 1.09, "F144": -0.74, "Zn145": 0.96, "C146": -0.29}, "gap_eV": {"r²SCAN+rVV10": 1.2, "HSE06-D3(BJ)": 2.03}, "dipole_e_Å": 0.59, "other_bonds_since_the_reactants": "F106–Zn133, F107–Zn136 and Zn131–Zn145 formed, and F106–Zn130 and F107–Zn131 parted"}, {"state": "the surface after the step", "is": "a minimum", "lengths_Å": {"C146–Zn131": 2.16}, "bonded_neighbours_Å": {"Zn131": "F139 1.95, F122 2.09, O117 2.00, C146 2.16", "C146": "H149 1.10, H148 1.10, C147 1.54, Zn133 2.13, Zn131 2.16"}, "bader_charges_e": {"Zn131": 1.31, "C146": -0.46}, "gap_eV": {"r²SCAN+rVV10": 1.41, "HSE06-D3(BJ)": 2.35}, "band_edges_from_the_vacuum_eV": {"r²SCAN+rVV10": {"highest_filled": -6.96, "lowest_empty": -5.54}, "HSE06-D3(BJ)": {"highest_filled": -7.59, "lowest_empty": -5.24}}, "dipole_e_Å": 0.39, "other_bonds_since_the_reactants": "Zn133–C146 formed"}, {"state": "the leaving gas", "is": "a molecule of ZnC₂H₅F", "lengths_Å": {"Zn145–F144": 1.74}, "stiff_vibrations_per_cm": [1448, 3024, 3067], "bonded_neighbours_Å": {"F144": "Zn145 1.74", "Zn145": "F144 1.74, C153 1.90"}, "bader_charges_e": {"F144": -0.73, "Zn145": 0.99}, "homo_lumo_gap_eV": {"r²SCAN+rVV10": 6.21, "HSE06-D3(BJ)": 6.73}}]}, "structures": {"about": "Positions in Å of the reacting groups and the atoms that hold them, with the vacuum along +z. The minima and saddles are r²SCAN+rVV10's. The slab is periodic in its plane, so two bonded atoms may be printed a cell apart.", "the path's start": "F107 -1.07 4.80 15.83; O117 0.62 7.15 16.28; F122 1.85 4.48 16.83; Zn131 0.19 5.56 17.41; Zn133 1.98 7.89 17.65; F139 -0.91 4.19 18.25; F144 1.06 6.60 18.82; Zn145 0.01 4.79 20.60; C146 1.43 3.48 20.37; C147 2.82 4.04 20.14; H148 1.15 2.80 19.55; H149 1.42 2.86 21.28; H150 3.13 4.75 20.92; H151 2.89 4.59 19.20; H152 3.58 3.25 20.13; C153 -1.42 6.03 21.05; C154 -2.13 6.63 19.84; H155 -0.98 6.83 21.66; H156 -2.13 5.50 21.68; H157 -2.60 5.86 19.22; H158 -1.44 7.20 19.21; H159 -2.92 7.33 20.14", "saddle 1": "F107 -1.33 4.29 15.78; O117 0.60 7.06 16.29; F122 1.92 4.56 16.85; Zn131 0.48 5.72 17.80; Zn133 1.97 8.24 17.48; F139 -1.05 4.57 18.18; F144 0.93 7.31 18.86; Zn145 -0.12 5.39 20.43; C146 1.49 4.40 19.88; C147 2.85 5.09 20.02; H148 1.46 3.75 19.00; H149 1.37 3.66 20.69; H150 2.87 5.74 20.89; H151 3.08 5.73 19.17; H152 3.66 4.37 20.13; C153 -1.67 6.22 21.21; C154 -2.78 6.48 20.19; H155 -1.36 7.17 21.67; H156 -2.04 5.60 22.02; H157 -3.13 5.56 19.72; H158 -2.43 7.13 19.38; H159 -3.64 6.98 20.64", "saddle 2": "F107 -1.36 4.29 15.75; O117 0.61 7.09 16.36; F122 1.98 4.48 16.85; Zn131 0.58 5.74 17.84; Zn133 2.03 8.31 17.47; F139 -0.92 4.50 18.14; F144 0.76 8.50 18.91; Zn145 -0.41 7.27 19.70; C146 1.66 5.69 19.55; C147 1.44 6.11 21.01; H148 2.62 6.10 19.21; H149 1.76 4.60 19.53; H150 0.54 5.67 21.45; H151 1.40 7.20 21.15; H152 2.28 5.78 21.62; C153 -2.11 6.95 20.58; C154 -2.79 5.61 20.33; H155 -2.75 7.79 20.29; H156 -1.88 7.09 21.64; H157 -2.16 4.77 20.61; H158 -3.05 5.47 19.28; H159 -3.71 5.54 20.91", "the path's end": "F107 -1.38 4.26 15.74; O117 0.61 7.09 16.37; F122 2.00 4.47 16.81; Zn131 0.63 5.74 17.89; Zn133 2.01 8.29 17.47; F139 -0.93 4.54 18.12; F144 0.71 8.50 18.92; Zn145 -0.66 7.53 19.67; C146 1.72 5.65 19.55; C147 1.24 6.00 20.96; H148 2.67 6.17 19.34; H149 1.94 4.58 19.51; H150 0.30 5.51 21.21; H151 1.13 7.08 21.11; H152 1.98 5.69 21.71; C153 -2.26 6.99 20.59; C154 -2.80 5.59 20.31; H155 -3.00 7.76 20.35; H156 -2.00 7.11 21.64; H157 -2.08 4.80 20.55; H158 -3.09 5.45 19.27; H159 -3.69 5.41 20.92", "the deeper bound state": "F107 -0.91 4.87 15.90; Zn116 -4.39 2.73 16.29; O117 0.67 7.30 16.23; F122 1.84 4.55 16.81; O127 -4.37 4.51 17.08; Zn130 -3.27 0.39 17.78; Zn131 0.21 5.74 17.43; Zn136 -1.34 2.32 17.56; F139 -1.98 4.04 18.06; F141 -4.34 2.04 18.33; F144 -1.84 1.01 18.89; Zn145 -3.92 3.95 18.98; C146 0.06 6.19 19.32; C147 0.85 7.48 19.60; H148 0.44 5.36 19.92; H149 -0.99 6.31 19.57; H150 0.44 8.33 19.04; H151 1.92 7.36 19.38; H152 0.81 7.79 20.65; C153 -3.93 4.52 20.83; C154 -2.72 3.99 21.59; H155 -4.86 4.16 21.27; H156 -3.97 5.62 20.86; H157 -1.78 4.35 21.16; H158 -2.68 2.90 21.58; H159 -2.73 4.31 22.64"}, "notes_on_the_results": {"doubts": ["By saddle 1, F106–Zn130 parted too. The equation doesn't show that, and the energies include it.", "The barrier counts from a state in which one of the gas's ligands is also bonded to another metal atom than the reacting one, and so includes its release from there.", "In the path's start the gap has closed, or nearly, so electrons have probably moved in a way that this functional and cell describe poorly.", "This path leaves the surface 0.30 eV above its lowest form, so its reaction energy, and any rise to its products, overstate what the exchange has to cost once the metal atom can move.", "In the adsorbed complex, from which the barrier counts, a C₂H₅ bridges to Zn134, which has moved 1.9 Å from its site and let go of O118. "]}, "run_times": ["search for a molecule's low forms with the learned potential OrbMol-v2, 2 runs (9 to 15 atoms): 17 to 43 s each on 8 vCPUs (AMD EPYC, Intel Xeon).", "search for the step's paths with the learned potential PET-MAD and D3(BJ) (159 atoms): 6,810 s on 16 vCPUs (Intel Xeon).", "r²SCAN+rVV10 relaxation, with the learned potential PET-MAD choosing the steps, 18 runs (144 to 159 atoms): 44 to 989 s each on 16 vCPUs (AMD EPYC, AMD EPYC 9755, Intel Xeon).", "r²SCAN+rVV10 single point, with a search for lower electronic states, 24 runs (144 to 159 atoms): 90 to 1,043 s each on 16 vCPUs (AMD EPYC, AMD EPYC 9755, Intel Xeon).", "r²SCAN+rVV10 relaxation of a molecule in the DFT code, with the learned potential PET-MAD choosing the steps, 3 runs (9 to 15 atoms): 20 to 74 s each on 8 vCPUs (AMD EPYC, Intel Xeon).", "r²SCAN+rVV10 single point of a molecule in the DFT code, with a search for lower electronic states, 5 runs (9 to 15 atoms): 23 to 74 s each on 8 vCPUs (AMD EPYC, Intel Xeon).", "r²SCAN+rVV10 search for saddles and their ends in the DFT code, with the learned potential PET-MAD choosing the steps (159 atoms): 9,423 s on 16 vCPUs (Intel Xeon).", "rev-vdW-DF2 single point of a molecule in the DFT code, with a search for lower electronic states, 4 runs (9 to 15 atoms): 27 to 65 s each on 8 vCPUs (AMD EPYC, Intel Xeon).", "RPBE single point of a molecule in the DFT code, with a search for lower electronic states, 4 runs (9 to 15 atoms): 18 to 46 s each on 8 vCPUs (AMD EPYC, Intel Xeon).", "HSE06-D3(BJ) single point of a molecule in the DFT code, with a search for lower electronic states, 2 runs (9 to 15 atoms): 86 to 109 s each on 8 vCPUs (Intel Xeon).", "rev-vdW-DF2 single point, with a search for lower electronic states, 6 runs (144 to 159 atoms): 48 to 279 s each on 16 vCPUs (AMD EPYC, AMD EPYC 9755, Intel Xeon).", "RPBE single point, with a search for lower electronic states, 6 runs (144 to 159 atoms): 33 to 174 s each on 16 vCPUs (AMD EPYC, AMD EPYC 9755, Intel Xeon).", "HSE06-D3(BJ) single point, with a search for lower electronic states, 4 runs (144 to 159 atoms): 15 to 29 s each on one H100.", "rev-vdW-DF2 single points on 5 structures in the DFT code, with a search for lower electronic states (159 atoms): 936 s on 16 vCPUs (Intel Xeon).", "RPBE single points on 5 structures in the DFT code, with a search for lower electronic states (159 atoms): 601 s on 16 vCPUs (AMD EPYC).", "HSE06-D3(BJ) single points on 5 structures in the DFT code, with a search for lower electronic states (159 atoms): 2,533 s on 16 vCPUs (Intel Xeon).", "r²SCAN+rVV10 force constants by finite differences in the DFT code, 8 runs (144 to 159 atoms): 546 to 2,700 s each on 16 vCPUs (AMD EPYC, AMD EPYC 9755, Intel Xeon).", "r²SCAN+rVV10 force constants by finite differences in the DFT code, 2 runs (9 to 15 atoms): 378 to 978 s each on 8 vCPUs (Intel Xeon).", "HSE06-D3(BJ) single point, with a search for lower electronic states (159 atoms): 595 s on 16 vCPUs (AMD EPYC).", "search for bound states with the learned potential PET-MAD and D3(BJ), 2 runs (159 atoms): 590 to 713 s each on 16 vCPUs (AMD EPYC, AMD EPYC 9755).", "search for low forms with the learned potential PET-MAD and D3(BJ), 4 runs (141 to 150 atoms): 967 to 4,819 s each on 16 vCPUs (AMD EPYC, Intel Xeon).", "search for low forms with the learned potential PET-MAD and D3(BJ) (144 atoms): 1,918 s on 32 vCPUs (AMD EPYC).", "HSE06-D3(BJ) single point, with a search for lower electronic states (144 atoms): 15 s on one H200.", "ωB97M-V single point, with a search for lower electronic states (144 atoms): 29 s on one H200.", "r²SCAN+rVV10 relaxation of a molecule in the DFT code, with the learned potential OrbMol-v2 choosing the steps, 2 runs (9 to 15 atoms): 21 s each on 16 vCPUs (AMD EPYC).", "HSE06-D3(BJ) single point of a molecule in the DFT code, with a search for lower electronic states, 2 runs (9 to 15 atoms): 10 to 13 s each on one H200.", "ωB97M-V single point of a molecule in the DFT code, with a search for lower electronic states, 2 runs (9 to 15 atoms): 15 to 20 s each on one H200."]}